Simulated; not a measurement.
{"formula": "IrAgB", "space_group": "Fdd2", "property": "relaxed structure and formation energy", "method": {"name": "r²SCAN", "program": "our DFT code", "known_error": "On alloys and other crystals with few anions or none in our tests, it missed measured formation enthalpies by 0.05 eV per atom and volumes by 1.5% on average. Its competing phases and elements may have used any of our builds. Put on one zero, their energies agreed within 0.13 meV per atom in nine of ten, but about one magnetic run in fifty ended in another state."}, "notes": ["A learned potential took the relaxation's first steps, and DFT finished it. No distortion of lower symmetry was looked for, except any that an order of spins or orbitals brings, so the crystal may be unstable against one.", "The values with spin–orbit coupling rest on a further run, with no atom moved. All the others leave it out. In our tests on six compounds, our DFT code and VASP differed by 0.01 eV per atom on average in the coupling's effect on the formation energy.", "The hull is built from a list of measured and predicted phases of these elements, in the same method. Most of those were relaxed by a learned potential and then loosely by DFT, which in a few left the potential's cell as it was.", "In our tests the cohesive energies of 22 transition metals missed by 0.4 eV per atom on average, and a compound carries its elements' errors in proportion.", "The states at the Fermi level are averaged over about 0.1 eV.", "The formation energy is relative to fcc Ir, fcc Ag and α-rhombohedral B.", "Our list of phases has no other structure of this formula, so none was compared."], "structure": {"cell": {"a": 9.22, "b": 10.322, "c": 6.638}, "sites": [["Ir", "16b", 0.0035, 0.1352, 0], ["Ag", "16b", 0.1024, 0.1137, 0.6073], ["B", "16b", 0.0744, 0.2455, 0.2559]], "relaxed_in": "r²SCAN", "before_relaxation": {"source": "a guess, made by putting other elements into another crystal's structure, and relaxing or resizing it with learned potentials", "space_group": "Fdd2", "cell": {"a": 9.162, "b": 10.283, "c": 6.702}, "sites": [["Ir", "16b", 0.0036, 0.1366, 0], ["Ag", "16b", 0.1034, 0.1139, 0.6081], ["B", "16b", 0.074, 0.2458, 0.2546]]}}, "values": {"formation_energy_eV_per_atom": -0.134, "energy_above_hull_meV_per_atom": 39, "cohesive_energy_eV_per_atom": 5.53, "band_gap_eV": 0.0, "states_at_fermi_level_per_eV_per_atom": 0.17, "unenhanced_sommerfeld_coefficient_mJ_per_K2_per_mol_of_atoms": 0.4, "density_g_per_cm3": 13.08, "volume_Å3_per_atom": 13.16, "magnetic_order": "none", "formation_energy_with_spin_orbit_eV_per_atom": -0.118, "band_gap_with_spin_orbit_eV": 0.0, "states_at_fermi_level_with_spin_orbit_per_eV_per_atom": 0.16, "dimensions_of_bonding": 3, "is_polar": true, "nearest_neighbours_Å": {"Ir–B": 2.13, "Ag–B": 2.4}, "neighbours": {"Ir": "4 B at 2.13 to 2.16 Å, 4 Ag at 2.75 to 2.87 Å and 3 Ir (1 at 2.79 and 2 at 2.85 Å)", "Ag": "4 B at 2.40 to 2.99 Å, 4 Ir at 2.75 to 2.87 Å and 5 Ag (2 at 2.85, 1 at 3.01 and 2 at 3.10 Å)", "B": "4 Ir at 2.13 to 2.16 Å and 4 Ag at 2.40 to 2.99 Å"}, "lowest_mixture_of_other_formulas": [{"formula": "IrB", "space_group": "Cmcm", "share_of_atoms": 0.667, "formation_energy_eV_per_atom": -0.26, "structure_is_by_analogy": true}, {"formula": "Ag", "share_of_atoms": 0.333}], "energy_above_that_mixture_meV_per_atom": 39}, "notes_on_the_results": {"notes": ["The relaxed crystal is itself among the listed phases, one built by analogy with a form of IrCuB.", "No lower state came from starting with parallel spins.", "Its electrons could fill whole bands, but these overlap the next by at least 0.72 eV."]}, "run_times": {"relaxation_and_ground_state": ["The learned potential PET-MAD, first guess at the structure, which DFT may not use (12 atoms): 16 s on 4 vCPUs (AMD EPYC).", "Our DFT code, r²SCAN single point, 5 runs (12 atoms): from 25 s (4×4×4 k-mesh, spin-polarised) to 67 s (576 k-points) on 4 vCPUs (Intel Xeon), summing to 3.6 min.", "Our DFT code, r²SCAN relaxation (12 atoms, 256 k-points, 5 steps): 9 s on 16 vCPUs (AMD EPYC).", "Our DFT code, r²SCAN single point with band energies (12 atoms, 288 k-points, bands at 258 k-points): 17 s on 16 vCPUs (AMD EPYC).", "Our DFT code, r²SCAN single point with density of states (12 atoms, 5×5×5 k-mesh, 10×10×10 k-mesh for the density of states): 10 s on 16 vCPUs (AMD EPYC).", "Our DFT code, r²SCAN+SOC single point with density of states (12 atoms, 5×5×5 k-mesh, 10×10×10 k-mesh for the density of states): 27 s on 16 vCPUs (AMD EPYC).", "Together these used 32 vCPU-minutes."]}}